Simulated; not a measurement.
{"formula": "C12H13BrO3", "space_group": "P2_1", "property": "relaxed structure and formation energy", "method": {"name": "r²SCAN+rVV10", "program": "dft", "known_error": "On molecular and organic crystals with hydrogen in our tests, none with a Hubbard U, it put 14 formation energies 0.1 eV per atom below their measured enthalpies, and made volumes 5% too small, on average. Its competing phases and elements may have used any of our builds. Put on one zero, their energies agreed within 0.13 meV per atom in nine of ten, but about one magnetic run in fifty ended in another state."}, "notes": ["The hull is built from a list of measured and predicted phases of these elements, in the same method. Most of those were relaxed by a learned potential and then loosely by DFT, which in a few left the potential's cell as it was.", "The formation energy leaves out zero-point energy, which matters with so much hydrogen.", "The cohesive energy is relative to free atoms, and not to free molecules.", "An organic compound can lie far above the hull and still keep, since its bonds change only over high barriers.", "The groups are judged by their atoms' distances, and leave out bonds to metals.", "A label such as C1 counts that element's sites, in the structure's order.", "The formation energy is relative to graphite, H₂ molecules, O₂ molecules and solid Br₂.", "Our list of phases has no other structure of this formula, so none was compared.", "In a crystal of molecules, the gap in r²SCAN+rVV10 was typically 35 to 45% narrower than by G₀W₀ in our tests."], "values": {"formation_energy_eV_per_atom": -0.225, "energy_above_hull_meV_per_atom": 213, "cohesive_energy_eV_per_atom": 4.81, "band_gap_eV": 4.28, "gap_is_direct": true, "least_direct_gap_eV": 4.28, "density_g_per_cm3": 1.79, "volume_Å3_per_atom": 9.11, "magnetic_order": "none", "covalent_groups_of_non_metals_per_formula_unit": {"C12H13BrO3": 1}, "dimensions_of_bonding": 0, "is_polar": true, "nearest_neighbours_Å": {"H–O": 0.98, "C–H": 1.08, "C–C": 1.38, "C–O": 1.39, "C–Br": 1.91}, "neighbours": {"C1": "3 C (1 at 1.39, 1 at 1.40 and 1 at 1.50 Å)", "C2, C5, C6 and C11": "1 H at 1.08 to 1.09 Å and 2 C at 1.38 to 1.40 Å (C–C–C 119 to 121°)", "C3": "2 H at 1.09 Å (108° apart) and 2 C at 1.53 Å (C–C–C 104°)", "C4": "1 H at 1.10 Å, 2 O at 1.39 and 1.43 Å and 1 C at 1.53 Å", "C7 and C12": "1 H at 1.10 Å, 1 O at 1.43 Å and 2 C at 1.50 to 1.55 Å", "C8": "1 H at 1.09 Å and 3 C (2 at 1.53 and 1 at 1.55 Å)", "C9": "2 C at 1.38 and 1.39 Å (122° apart) and 1 Br at 1.91 Å", "C10": "2 H at 1.09 Å (109° apart), 1 O at 1.44 Å and 1 C at 1.51 Å (O–C–C 104°)", "H1, H2, H3, H4, H6, H7, H8, H9, H10, H11, H12 and H13": "1 C at 1.08 to 1.10 Å", "H5": "1 O at 0.98 Å, facing 1 O at 1.82 Å (O–H···O 175°)", "O1 and O3": "2 C at 1.43 to 1.44 Å (106 to 107° apart)", "O2": "1 H at 0.98 Å and 1 C at 1.39 Å", "Br": "1 C at 1.91 Å"}, "lowest_mixture_of_other_formulas": [{"formula": "(H3O)Br·2H2O", "space_group": "Cc", "share_of_atoms": 0.379, "formation_energy_eV_per_atom": -0.978, "structure_is_from": "the Materials Project"}, {"formula": "C", "share_of_atoms": 0.362}, {"formula": "CH4", "space_group": "I-43m", "share_of_atoms": 0.259, "formation_energy_eV_per_atom": -0.258, "structure_is_from": "the Materials Project"}], "energy_above_that_mixture_meV_per_atom": 213}, "structure": {"cell": {"a": 5.681, "b": 7.561, "c": 12.499, "beta": 100.33}, "sites": [["C", "2a", 0.0151, 0, 0.2008], ["C", "2a", 0.0562, 0.1088, 0.1164], ["C", "2a", 0.0501, 0.6658, 0.2257], ["C", "2a", 0.0776, 0.4556, 0.3897], ["C", "2a", 0.0992, 0.7462, 0.9212], ["C", "2a", 0.1814, 0.5346, 0.7494], ["C", "2a", 0.1765, 0.8454, 0.2352], ["C", "2a", 0.2096, 0.5517, 0.3103], ["C", "2a", 0.2964, 0.7744, 0.8724], ["C", "2a", 0.3257, 0.6508, 0.4963], ["C", "2a", 0.3386, 0.6717, 0.7854], ["C", "2a", 0.3692, 0.6877, 0.3826], ["H", "2a", 0.0279, 0.6109, 0.1438], ["H", "2a", 0.0656, 0.8295, 0.9873], ["H", "2a", 0.1133, 0.9353, 0.6416], ["H", "2a", 0.128, 0.181, 0.7537], ["H", "2a", 0.1001, 0.2214, 0.4583], ["H", "2a", 0.2116, 0.0867, 0.0787], ["H", "2a", 0.2114, 0.4549, 0.6809], ["H", "2a", 0.3218, 0.8443, 0.1873], ["H", "2a", 0.3134, 0.457, 0.2726], ["H", "2a", 0.3247, 0.7714, 0.5438], ["H", "2a", 0.4578, 0.5589, 0.5397], ["H", "2a", 0.4924, 0.6954, 0.747], ["H", "2a", 0.4412, 0.179, 0.624], ["O", "2a", 0.0898, 0.5738, 0.4803], ["O", "2a", 0.1956, 0.2972, 0.4193], ["O", "2a", 0.2775, 0.8585, 0.3481], ["Br", "2a", 0.4844, 0.4555, 0.0693]], "relaxed_in": "r²SCAN+rVV10", "before_relaxation": {"source": "a measured one from the Crystallography Open Database", "space_group": "P2_1", "cell": {"a": 5.845, "b": 7.685, "c": 12.884, "beta": 100.46}, "sites": [["C", "2a", 0.0176, 0, 0.2021], ["C", "2a", 0.0518, 0.1059, 0.1178], ["C", "2a", 0.0587, 0.6722, 0.231], ["C", "2a", 0.0804, 0.4713, 0.3913], ["C", "2a", 0.0959, 0.7354, 0.9174], ["C", "2a", 0.173, 0.5371, 0.7496], ["C", "2a", 0.1761, 0.8468, 0.2381], ["C", "2a", 0.2115, 0.5619, 0.3149], ["C", "2a", 0.2886, 0.769, 0.8716], ["C", "2a", 0.3221, 0.6647, 0.4924], ["C", "2a", 0.3248, 0.6706, 0.7868], ["C", "2a", 0.365, 0.6965, 0.3826], ["H", "2a", 0.0511, 0.6219, 0.1614], ["H", "2a", 0.0686, 0.8038, 0.9734], ["H", "2a", 0.0813, 0.9492, 0.6421], ["H", "2a", 0.0978, 0.1819, 0.7543], ["H", "2a", 0.1047, 0.2466, 0.4428], ["H", "2a", 0.1793, 0.086, 0.0855], ["H", "2a", 0.1978, 0.4714, 0.692], ["H", "2a", 0.3013, 0.844, 0.1968], ["H", "2a", 0.3056, 0.4791, 0.2829], ["H", "2a", 0.3281, 0.7729, 0.5316], ["H", "2a", 0.4367, 0.5851, 0.5301], ["H", "2a", 0.4514, 0.6938, 0.7545], ["H", "2a", 0.4704, 0.1835, 0.6221], ["O", "2a", 0.091, 0.5893, 0.4778], ["O", "2a", 0.1959, 0.3149, 0.4232], ["O", "2a", 0.2753, 0.8644, 0.3468], ["Br", "2a", 0.4989, 0.4452, 0.0718]]}}, "measured": ["Measured at an unlisted temperature: a = 5.845 Å, b = 7.685 Å, c = 12.884 Å and β = 100.46° (Shit et al., Organic & biomolecular chemistry, 2019; COD 7157188). The relaxed volume is 7.2% smaller. In the measured cell, the relaxed fractional coordinates put every atom but H within 0.14 Å of its measured place, and every H within 0.30 Å. A measured place of H is often rough, above all where it was found with X-rays, which hardly see H and put it too near the atom that it is bonded to."], "notes_on_the_results": {"notes": ["DFT reaches this structure both by itself and after a learned potential has taken the relaxation's first steps. No distortion of lower symmetry was looked for, except any that an order of spins or orbitals brings, so the crystal may be unstable against one.", "Its volume ends 7% smaller than in the measured structure from which it began. The calculation leaves out thermal and zero-point expansion.", "The strongest bonds, judged by their lengths, form separate C₁₂H₁₃O₃Br groups, and the shortest contact between those is H–O at 1.82 Å. Between atoms other than H it is O–O at 2.79 Å.", "No moments survive from a start with parallel spins.", "The band gap is direct, at a point near k = (0.5, 0.39, −0.39). The valence bands are as high at the zone-boundary point k = (0.5, 0.5, 0), to within 0.01 eV. Here k is in the reciprocal axes of the conventional cell."]}, "run_times": {"relaxation_and_ground_state": ["The learned potential PET-MAD, first guess at the structure, which DFT may not use (58 atoms): 30 s on 4 vCPUs (Intel Xeon).", "r²SCAN+rVV10 single point, 2 runs (58 atoms, 16 k-points, spin-polarised): 16 to 20 s each on 16 vCPUs (AMD EPYC).", "r²SCAN+rVV10 relaxation, 3 runs (58 atoms): from 23 s (72 k-points, 2 steps) to 30 s (16 k-points, 12 steps) on 16 vCPUs, summing to 77 s.", "r²SCAN+rVV10 single point with band energies, 3 runs (58 atoms, 24 k-points): from 14 s (bands at 8 k-points) to 28 s (bands at 75 k-points) on 16 vCPUs, summing to 64 s.", "Together these used 49 vCPU-minutes."]}}